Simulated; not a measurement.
{"material": "ScNi on 3C-SiC(110)", "family": "contacts to silicon carbide", "design": {"semiconductor": "3C-SiC", "face": "(110)", "contact": "ScNi"}, "name": "ScNi on 3C-SiC(110)", "semiconductor": "3C-SiC", "semiconductor_face": "(110)", "contact": "ScNi", "contact_structure": "relaxed from COD 1523178", "contact_space_group": "Pm-3m", "spin": "none, so any magnetic order is left out", "terminating_element": null, "segregated_element": null, "method": "Periodic cells of alternating semiconductor and contact, each with two interfaces and its own orientation of the contact, which takes the strain. The learned potential PET-MAD chose each cell's endings and arrangement. Our DFT code then relaxed all but the semiconductor's middle in r²SCAN (PAW, 480 eV). A barrier joins r²SCAN's Fermi level to the bulk's HSE06 band edges through the electrostatic potential in that middle, with spin–orbit coupling in the valence edge. It and the interface energy are means of the cell's two interfaces. The interface energy is against the bulk semiconductor and the strained contact, whose strain energy is the learned potential's, at the chemical potentials given, which are in the middle of any range that is left free, and against the pure element for any added atoms. That with no reservoir has each cell at the potentials that favour it least, of those that the two crystals allow. A relaxation has settled once its forces are under 0.12 eV/Å and the next step promises under 0.03 eV, or once they are under 0.35 eV/Å and two steps have gained under 0.03 eV.", "check_against_measurements": {"summary": "This method failed its comparison with measurements on such contacts. Against 8 published barriers of cleanly laid or reacted contacts on bare 6H-SiC, it was 0.39 eV off (root mean square), and 0.18 eV too high on average. Seven more, on oxygen-covered 3C-SiC, were 0.71 eV too low. Over all 15, the difference between two contacts was 0.51 eV off, which is worse than the 0.41 eV of predicting none, and had the right sign in only 12 of 23 pairs that differ by 0.2 eV or more. Most compounds, and interface energies, are unchecked. The calculated gaps are 0.11 to 0.14 eV under the measured ones in Hara's thesis (Kyoto University). So these values are this method's, and aren't known to be a real contact's.", "properties": {}}, "notes": ["with one cell, the barrier is that of the arrangement found, and another search could give a different one", "every interface is clean and at 0 K; the search lets the outer 3 to 4 Å of each crystal mix, which for a reactive metal can take up most or all of the contact, as that may be only 11 Å thick", "the search is short and can miss the lowest arrangement, and the barriers have no image lowering or band bending", "the k-mesh is shifted to leave out the zone's centre, so states at a band's very edge aren't sampled; a negative barrier means that the Fermi level lies in the band, and its size is rough", "VASP supplied the band edges' small steps from the k-mesh to the true extrema, and the spin–orbit shift"], "electron_barrier_eV": 0.31, "hole_barrier_eV": 1.91, "hse06_band_gap_eV": 2.22, "interface_energy_J_per_m2": 0.75, "interface_energy_with_no_reservoir_J_per_m2": 0.75, "values_are": "means over the cells", "cells_without_a_result": 0, "barrier_standard_error_eV": 0.27, "barrier_standard_error_is": "from the 0.27 eV by which such a contact's cells usually scatter", "chemical_potentials_against_the_elements_eV": {"Si": -0.36, "C": -0.36, "Sc": -0.49, "Ni": -0.49}, "cells": [{"contact_face": "(110)", "contact_strains_percent": [-2.2, -2.2], "area_angstrom2": 26.8, "formula": "C24Ni12Sc12Si24", "electron_barrier_eV": 0.31, "hole_barrier_eV": 1.91, "interface_energy_J_per_m2": 0.75, "k_mesh": [6, 6, 1], "largest_force_eV_per_angstrom": 0.104, "relaxation_settled": true, "thickest_mixed_layer_angstrom": 0.0, "contact_atoms": 24, "contact_atoms_over_3.6_angstrom_from_the_semiconductors": 16, "structure_from_the_learned_potential": {"lattice_angstrom": [[3.079, 4.354, 0.0], [-3.079, 4.354, 0.0], [1.532, -0.003, 31.749]], "species": ["Sc", "Sc", "Ni", "Ni", "Ni", "Ni", "Sc", "Sc", "C", "C", "Si", "Si", "C", "C", "Si", "Si", "Si", "C", "Si", "C", "Si", "C", "Si", "C", "Si", "C", "Si", "C", "Si", "C", "Si", "C", "Si", "C", "Si", "C", "Si", "C", "Si", "C", "Si", "C", "Si", "C", "Si", "C", "Si", "C", "Si", "Si", "C", "C", "Si", "Si", "C", "C", "Sc", "Sc", "Ni", "Ni", "Ni", "Ni", "Sc", "Sc", "Ni", "Ni", "Sc", "Sc", "Ni", "Ni", "Sc", "Sc"], "cartesian_positions_angstrom": [[-1.536, 6.512, -12.508], [1.543, 6.512, -12.508], [0.001, 8.711, -12.23], [0.001, 4.357, -12.23], [-0.001, 6.493, -10.25], [-0.001, 2.139, -10.25], [-1.54, 4.324, -10.096], [1.538, 4.324, -10.096], [0.0, 3.303, -8.484], [0.0, 7.657, -8.484], [-1.538, 2.195, -8.41], [1.54, 2.195, -8.41], [1.538, 5.421, -6.926], [-1.541, 5.421, -6.925], [-0.001, -0.008, -6.94], [-0.001, 4.346, -6.94], [-1.539, 6.532, -5.376], [0.0, 7.618, -5.4], [-1.54, 2.178, -5.376], [-0.0, 3.264, -5.4], [-3.079, 4.354, -3.848], [-1.539, 5.442, -3.848], [0.0, 4.354, -3.848], [1.539, 5.442, -3.848], [-1.539, 6.531, -2.309], [0.0, 7.619, -2.309], [-1.539, 2.177, -2.309], [0.0, 3.265, -2.309], [-3.079, 4.354, -0.77], [-1.539, 5.442, -0.77], [0.0, 4.354, -0.77], [1.539, 5.442, -0.77], [-1.539, 6.531, 0.77], [0.0, 7.619, 0.77], [-1.539, 2.177, 0.77], [0.0, 3.265, 0.77], [-3.079, 4.354, 2.309], [-1.539, 5.442, 2.309], [0.0, 4.354, 2.309], [1.539, 5.442, 2.309], [-1.539, 6.531, 3.848], [0.0, 7.619, 3.848], [-1.539, 2.177, 3.848], [0.0, 3.265, 3.848], [-3.077, 4.353, 5.377], [-1.538, 5.44, 5.4], [0.001, 4.354, 5.376], [1.541, 5.44, 5.4], [-1.539, 2.167, 6.941], [1.539, 2.167, 6.941], [-0.0, 7.595, 6.925], [-0.0, 3.242, 6.924], [-0.001, 0.013, 8.411], [-0.001, 4.367, 8.411], [-1.541, 5.475, 8.484], [1.538, 5.475, 8.484], [-0.004, 2.14, 10.102], [-0.004, 6.494, 10.102], [1.535, 4.31, 10.25], [-1.543, 4.31, 10.25], [-1.541, 6.523, 12.235], [1.537, 6.523, 12.235], [0.002, 8.681, 12.506], [0.002, 4.328, 12.506], [1.532, 4.285, 14.908], [-1.546, 4.285, 14.908], [-0.007, 2.124, 14.669], [-0.007, 6.477, 14.669], [-1.545, 6.458, 16.846], [1.534, 6.458, 16.846], [-0.006, 8.653, 17.081], [-0.006, 4.299, 17.081]]}, "structure_relaxed_in_r2scan": {"lattice_angstrom": [[3.079, 4.354, 0.0], [-3.079, 4.354, 0.0], [1.535, 0.039, 31.713]], "species": ["Sc", "Sc", "Ni", "Ni", "Ni", "Ni", "Sc", "Sc", "C", "C", "Si", "Si", "C", "C", "Si", "Si", "Si", "C", "Si", "C", "Si", "C", "Si", "C", "Si", "C", "Si", "C", "Si", "C", "Si", "C", "Si", "C", "Si", "C", "Si", "C", "Si", "C", "Si", "C", "Si", "C", "Si", "C", "Si", "C", "Si", "Si", "C", "C", "Si", "Si", "C", "C", "Sc", "Sc", "Ni", "Ni", "Ni", "Ni", "Sc", "Sc", "Ni", "Ni", "Sc", "Sc", "Ni", "Ni", "Sc", "Sc"], "cartesian_positions_angstrom": [[-1.538, 6.494, -12.465], [1.54, 6.494, -12.465], [0.001, 8.685, -12.257], [0.001, 4.331, -12.257], [0.0, 6.498, -10.23], [0.0, 2.144, -10.23], [-1.539, 4.324, -10.107], [1.539, 4.324, -10.107], [0.0, 3.313, -8.492], [0.0, 7.666, -8.492], [-1.539, 2.187, -8.414], [1.539, 2.187, -8.414], [1.54, 5.427, -6.908], [-1.538, 5.427, -6.908], [0.001, -0.001, -6.954], [0.001, 4.353, -6.954], [-1.539, 6.536, -5.383], [0.0, 7.622, -5.395], [-1.539, 2.183, -5.382], [0.001, 3.268, -5.395], [-3.079, 4.354, -3.848], [-1.539, 5.442, -3.848], [0.0, 4.354, -3.848], [1.539, 5.442, -3.848], [-1.539, 6.531, -2.309], [0.0, 7.619, -2.309], [-1.539, 2.177, -2.309], [0.0, 3.265, -2.309], [-3.079, 4.354, -0.77], [-1.539, 5.442, -0.77], [0.0, 4.354, -0.77], [1.539, 5.442, -0.77], [-1.539, 6.531, 0.77], [0.0, 7.619, 0.77], [-1.539, 2.177, 0.77], [0.0, 3.265, 0.77], [-3.079, 4.354, 2.309], [-1.539, 5.442, 2.309], [0.0, 4.354, 2.309], [1.539, 5.442, 2.309], [-1.539, 6.531, 3.848], [0.0, 7.619, 3.848], [-1.539, 2.177, 3.848], [0.0, 3.265, 3.848], [-3.079, 4.361, 5.383], [-1.538, 5.446, 5.396], [0.0, 4.359, 5.384], [1.539, 5.447, 5.396], [-1.54, 2.177, 6.956], [1.539, 2.176, 6.956], [-0.0, 7.606, 6.91], [0.0, 3.251, 6.911], [-0.0, 0.011, 8.418], [-0.0, 4.365, 8.418], [-1.54, 5.49, 8.496], [1.539, 5.49, 8.496], [-0.0, 2.15, 10.111], [-0.0, 6.504, 10.111], [1.538, 4.323, 10.235], [-1.54, 4.323, 10.235], [-1.541, 6.521, 12.262], [1.538, 6.521, 12.262], [-0.002, 8.685, 12.473], [-0.002, 4.332, 12.473], [1.536, 4.243, 14.844], [-1.542, 4.244, 14.844], [-0.002, 2.091, 14.684], [-0.002, 6.444, 14.684], [-1.543, 6.428, 16.883], [1.536, 6.428, 16.883], [-0.004, 8.63, 17.039], [-0.004, 4.276, 17.039]]}}], "run_times": ["structure search with the learned potential PET-MAD, 2 runs (72 to 108 atoms): 371 to 462 s each on 16 vCPUs (AMD EPYC).", "r²SCAN relaxation in our DFT code (72 atoms): 70 s on 16 vCPUs (Intel Xeon).", "r²SCAN single point in our DFT code (72 atoms): 336 s on 16 vCPUs (Intel Xeon)."]}